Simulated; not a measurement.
{"formula": "Ag2ZnAl", "space_group": "P4/mmm", "property": "orbital make-up of the electronic states", "method": {"name": "r²SCAN, with Löwdin's projections of the states", "program": "our DFT code", "known_error": "In our tests on 61 crystals, our DFT code and VASP agreed within 0.05 eV on a centre and 1 point on a share nine times in ten, but another choice of orbitals often changes a share by 10 to 60% of itself, and typically moves a centre by 0.1 eV, or by 0.3 for an early metal's d and 0.7 for a metal's p."}, "notes": ["Our DFT code projects the states on free atoms' orbitals, made orthogonal by Löwdin's method, and our own script averages over energy, so counts and shares are approximate.", "A shell's centre is the mean energy of the middle 80% of its filled states, over all its element's atoms, and its marks are the means around their 10% and 90% points. Its count includes its share of the bonds, so a formally empty shell has one too.", "In our tests against measurement (in arXiv:1505.05245 and arXiv:2007.11150), r²SCAN put the d states of Zn and Cd 1.6 to 3.2 eV too high.", "Energies are from the Fermi level, and states are counted down to −12 eV, or −17 for Zn 3d and Al 3p. A shell may have gaps between its marks, so its centre is a mean and needn't be a level. Weight in a distant band can pull a mark far out, and the centre too.", "Densities of states are of both spins, and are converged to about 5%, except beside narrow peaks and in dips. Those at the Fermi level are averaged over about 0.1 eV, so beside a steep edge they take in its tail."], "caution": "Some of these results are doubtful; see the notes after them.", "structure": {"cell": {"a": 4.484, "c": 3.131}, "sites": [["Ag", "2e", 0, 0.5, 0.5], ["Zn", "1a", 0, 0, 0], ["Al", "1c", 0.5, 0.5, 0]], "relaxed_in": "r²SCAN", "starting_structure": "a calculated one from the Alexandria database"}, "values": {"filled_shells": {"Ag 4d": {"electrons_per_atom": 9.8, "centre_eV": -6.0, "lower_mark_eV": -7.4, "upper_mark_eV": -4.8}, "Zn 3d": {"electrons_per_atom": 10.0, "centre_eV": -8.16, "lower_mark_eV": -8.4, "upper_mark_eV": -7.2}, "Al 3p": {"electrons_per_atom": 2.9, "centre_eV": -4.04, "lower_mark_eV": -8.0, "upper_mark_eV": -0.9}}, "states_at_the_fermi_level_per_eV_per_atom": 0.18, "mean_states_per_eV_per_atom_in_ranges_from_the_fermi_level": {"−1.5 to 0 eV": 0.23, "−0.3 to 0 eV": 0.19, "0 to 0.3 eV": 0.17, "0 to 1.5 eV": 0.25}, "shares_at_the_fermi_level_percent": {"Al 3p": 37, "Ag 4d": 9, "the rest": 54}, "states_at_the_fermi_level_per_eV_per_atom_of_its_element": {"Ag 4d": 0.03, "Zn 3d": 0.003, "Al 3p": 0.26}}, "ground_state": {"method": "r²SCAN", "program": "our DFT code", "energy_above_hull_meV_per_atom": 28, "magnetic_order": "none"}, "notes_on_the_results": {"notes": ["Within 1.5 eV of the Fermi level the density of states, per eV and atom and averaged over about 0.1 eV, is highest (0.39) at +1.25 eV. Within 1.5 eV of the Fermi level it is lowest (0.15) at +0.50 eV.", "The rest of the states lies in shells that aren't named, such as most elements' outer s, or in no orbital, as between the atoms. At the Fermi level it is so large that the named shells are a poor description. Most metals' empty p shells aren't projected on, so their neighbours' counts and shares take in part of that weight."]}, "run_times": {"this_property": ["Our DFT code, r²SCAN single point with density of states (4 atoms, 704 k-points, 4,725-point k-mesh for the density of states): 29 s on 4 vCPUs (Intel Xeon)."]}}